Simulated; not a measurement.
{"molecule": "Nb(SiMe3)F4", "what": "How tetrafluoro(trimethylsilyl)niobium ionises, takes up an electron and breaks into ions, in the gas", "formula": "C3H9F4NbSi", "ligands": {"SiMe3": "trimethylsilyl"}, "about": "Each species is calculated as one molecule in vacuum, in its lowest form found. Molecules are chosen to fill series, and some have never been made.", "series": ["The ions of NbF4X, in the gas", "Ions by the loss of X from NbF4X, in the gas", "Ions by the loss of F from NbF4X, in the gas"], "method": {"program": "PySCF 2.15.1, with density fitting. Our own code converges most of its orbitals, by direct minimisation, moves the atoms, and does some of its sums in a faster order.", "structures": "Relaxed in ωB97X-D3(BJ) and def2-TZVP (def2-SVP on C and H past 12 atoms), with core potentials beyond Kr, and with diffuse s and p functions for an anion. Differences of its forces gave the harmonic vibrations. Hirshfeld's charges and spins rest on spherical, spin-restricted Hartree–Fock atoms in their ground configurations, with fractional fillings.", "search": "A neutral's shapes, conformers and spins were searched with the learned potential OrbMol-v2, and then with DFT. Each ion was relaxed in its likely spins, first in def2-SVP, from the neutral's structure, from forms that the potential proposed and, with up to 8 atoms, from stretched and bent ones. It's the lowest form that any start reached, even if its bonds changed. Other isomers weren't searched for, and may lie lower.", "energies": "Differences of single points on those structures, with all electrons and scalar relativity (X2C), in x2c-TZVPPall with diffuse s, p and d functions (on H, x2c-TZVPall with a diffuse s). Each electronic state is the lowest found in ωB97X-D3(BJ), and the other methods start from it. Open shells are unrestricted, and so is a singlet where that was found to lower it. The main method is ωB97M-V, whose VV10 term is added after convergence, and B2GP-PLYP is a double hybrid. Each species has the spin that is lowest in ωB97M-V, unless all three other functionals put another lower. PBE0, and r²SCAN more so, tend to spread a hole or an extra electron too widely, which makes such ions too stable. An anion counts only if it holds its electron, in ωB97M-V and at its own structure, since the energy of one that doesn't depends on the basis.", "shared_terms": "Every method's value includes the same spin–orbit shift, from two-component X2C with Boettger's screening, in a split-valence basis, with 30% exact and 70% non-collinear Slater exchange, whose spin part is scaled where a transition metal's spin would otherwise change. In tests that scaling itself lowered a state by up to 0.14 eV (2% of an ionisation energy), and which states had it isn't recorded. The shift can also miss much of a degenerate level's lowering, which matters most in small radicals of heavy metals. Adiabatic values and thresholds are for 0 K, with the same unscaled zero-point energies. Vertical ones have none. An affinity is positive where the anion lies below the neutral.", "neutrals_whose_search_was_refined_in_PBE0-D3(BJ)_in_dft": ["Nb(SiMe3)F4", "NbF4", "SiMe3"]}, "checks_against_measurements": ["On 24 measured vertical ionisation energies of transition metals' compounds (d⁰ and d¹⁰ halides and oxides, metallocenes and two carbonyls), ωB97M-V is off by a mean of 0.22 eV (2.3%), which passes the limit of 5% that was set beforehand, as do its trends. It had no case like this one, so this counts as unchecked.", "On 23 measured adiabatic ionisation energies of transition metals' compounds (small oxides, carbonyls, Cp compounds and three monofluorides), ωB97M-V is off by a mean of 0.22 eV (2.9%), which passes the limit of 5% that was set beforehand, as do its trends. It had no case like this one, so this counts as unchecked.", "On 36 measured adiabatic electron affinities of transition metals' compounds (mostly oxides and carbonyls, with only two halides), ωB97M-V is off by a mean of 0.20 eV (9.8%), which passes the limit of 12% that was set beforehand, as do its trends. It had no case like this one, so this counts as unchecked.", "On 14 measured vertical detachment energies (two thirds of them of metal halides' closed-shell anions), ωB97M-V is off by a mean of 0.13 eV (2.7%), but that is too few to judge. It gave no value for 1 more. Its mean signed error is -2.0%, and its largest is 0.22 eV. Its differences between related molecules are 17% off, and 5 of the 5 that are clearly not zero have the right sign. The other methods' mean errors are PBE0-D3(BJ) 11.1% on 14, r²SCAN-D4 15.0% on 14, B2GP-PLYP-D3(BJ) 5.4% on 14, CCSD(T) 1.2% on 14.", "On 16 measured thresholds of dissociative ionisation (of halomethanes, three hydrides and three carbonyls), ωB97M-V is off by a mean of 0.25 eV (2.1%), which passes the limit of 3% that was set beforehand, as do its trends. It had no case like this one, so this counts as unchecked.", "Vertical affinities and the other thresholds have no check of their own."], "check_of_the_search": "120 of these molecules, of up to 25 atoms, were drawn at random and calculated again from other starts, with twice the search. Of 63 main-group ones, 59 kept their ionisation energies and adiabatic affinity within 0.05 eV (about 0.5% of an ionisation energy), and in 1 a value changed by over 0.2 eV or only one search found the ion. Of 57 with a transition metal, 54 kept their ionisation energies and adiabatic affinity within 0.05 eV (about 0.5% of an ionisation energy), and in none a value changed by over 0.2 eV or only one search found the ion.", "check_in_a_second_code": "Psi4 1.11 repeated ωB97M-V's single points for 56 small molecules drawn at random, from its own first guess and with no search for the electronic state. Of 99 adiabatic ionisation energies and affinities, 88 agree within 0.02 eV (about 0.2% of an ionisation energy, or 1% of an affinity), and 9 differ by over 0.1 eV. In 8 of those Psi4's total energies are the higher, as they would be if it stopped in a higher state. The median difference is 0.3 meV. ", "doubts": ["Some of these results are doubtful; see the notes after them."], "ionisation": {"vertical_ionisation_energy": {"eV": {"ωB97M-V": 9.29, "PBE0-D3(BJ)": 9.11, "r²SCAN-D4": 8.88, "B2GP-PLYP-D3(BJ)": 9.26}, "agreement": "They agree on its sign, and span 0.41 eV (4% of ωB97M-V's).", "of_which_eV": {"spin–orbit": 0.0}}, "adiabatic_ionisation_energy": {"the_ion_is": "rearranged", "eV": {"ωB97M-V": 6.96, "PBE0-D3(BJ)": 7.13, "r²SCAN-D4": 7.25, "B2GP-PLYP-D3(BJ)": 7.14}, "agreement": "They agree on its sign, and span 0.29 eV (4% of ωB97M-V's).", "of_which_eV": {"zero-point": 0.0, "spin–orbit": 0.0}}, "the_ion's_relaxation_from_the_neutral's_structure_in_ωB97M-V_eV": -2.33, "the_orbital_that_is_emptied_in_ωB97M-V": {"percent_on": {"Nb 4d": 34, "Si 3p": 28, "C 2p": 11, "F 2p": 7, "Nb 5s": 6, "H 1s": 6, "beyond the free atoms' filled and partly filled shells": 6}, "rms_radius_Å": 1.9, "without_that_electron_it_is_a": "doublet"}, "notes": ["Nb(SiMe3)F4⁺ has 1 new Si–F contact at a bonding distance (1.83 Å).", "A spectrum is unlikely to show the adiabatic value, since that form is so unlike the neutral, and a barrier may lie between them."]}, "attachment": {"vertical_electron_affinity": {"eV": {"ωB97M-V": 0.97, "PBE0-D3(BJ)": 0.91, "r²SCAN-D4": 0.7, "B2GP-PLYP-D3(BJ)": 0.87}, "agreement": "They agree on its sign, and span 0.27 eV (28% of ωB97M-V's).", "of_which_eV": {"spin–orbit": 0.0}}, "adiabatic_electron_affinity": {"eV": {"ωB97M-V": 1.83, "PBE0-D3(BJ)": 1.71, "r²SCAN-D4": 1.56, "B2GP-PLYP-D3(BJ)": 1.73}, "agreement": "They agree on its sign, and span 0.27 eV (15% of ωB97M-V's).", "of_which_eV": {"zero-point": 0.07, "spin–orbit": 0.0}}, "anion's_vertical_detachment_energy": {"eV": {"ωB97M-V": 2.47, "PBE0-D3(BJ)": 2.37, "r²SCAN-D4": 2.1, "B2GP-PLYP-D3(BJ)": 2.34}, "agreement": "They agree on its sign, and span 0.37 eV (15% of ωB97M-V's).", "of_which_eV": {"spin–orbit": 0.0}}, "the_ion's_relaxation_from_the_neutral's_structure_in_ωB97M-V_eV": -0.79, "the_extra_electron's_orbital_in_the_relaxed_anion_in_ωB97M-V": {"percent_on": {"Nb 4d": 76, "F 2p": 16, "beyond the free atoms' filled and partly filled shells": 7}, "rms_radius_Å": 1.4, "without_that_electron_it_is_a": "singlet"}}, "breaking": {"a_threshold_is": "The least energy that an electron has to bring, for two parts at rest in their lowest forms. An ion can appear later than that, since no barrier or rate of breaking is calculated, and attachment happens only at the molecule's resonances, which aren't calculated either. A negative threshold means that the step gives out energy. To break a bond into neutrals or an ion pair, an electron usually has to excite the molecule first, which can take several eV more than the energy given. Only the breaks that are listed were calculated, and another, such as one within a ligand or the loss of H2 or HX, may need less.", "breaks": [{"parts": [{"species": "NbF4", "name": "niobium tetrafluoride", "spins": {"NbF4": "doublet", "NbF4⁺": "singlet", "NbF4⁻": "singlet"}, "in_ωB97M-V_eV": {"adiabatic ionisation energy": 8.25, "adiabatic electron affinity": 1.66}}, {"species": "SiMe3", "name": "trimethylsilyl radical", "spins": {"SiMe3": "doublet", "SiMe3⁺": "singlet", "SiMe3⁻": "singlet"}, "in_ωB97M-V_eV": {"adiabatic ionisation energy": 6.05, "adiabatic electron affinity": 0.92}}], "thresholds": [{"bond dissociation energy at 0 K": "Nb(SiMe3)F4 → NbF4 + SiMe3", "eV": {"ωB97M-V": 2.04, "PBE0-D3(BJ)": 1.95, "r²SCAN-D4": 2.0, "B2GP-PLYP-D3(BJ)": 2.11}, "agreement": "They agree on its sign, and span 0.16 eV (8% of ωB97M-V's).", "of_which_eV": {"zero-point": -0.08, "spin–orbit": 0.0}}, {"dissociative ionisation": "e⁻ + Nb(SiMe3)F4 → NbF4⁺ + SiMe3 + 2 e⁻", "eV": {"ωB97M-V": 10.29, "PBE0-D3(BJ)": 10.14, "r²SCAN-D4": 10.0, "B2GP-PLYP-D3(BJ)": 10.27}, "agreement": "They agree on its sign, and span 0.29 eV (3% of ωB97M-V's).", "of_which_eV": {"zero-point": -0.03, "spin–orbit": 0.0}, "dissociation_energy_of_Nb(SiMe3)F4⁺_into_these_in_ωB97M-V_eV": 3.34}, {"dissociative ionisation": "e⁻ + Nb(SiMe3)F4 → NbF4 + SiMe3⁺ + 2 e⁻", "eV": {"ωB97M-V": 8.09, "PBE0-D3(BJ)": 8.19, "r²SCAN-D4": 8.3, "B2GP-PLYP-D3(BJ)": 8.27}, "agreement": "They agree on its sign, and span 0.21 eV (3% of ωB97M-V's).", "of_which_eV": {"zero-point": -0.09, "spin–orbit": 0.0}, "dissociation_energy_of_Nb(SiMe3)F4⁺_into_these_in_ωB97M-V_eV": 1.13}, {"dissociative attachment": "e⁻ + Nb(SiMe3)F4 → NbF4⁻ + SiMe3", "eV": {"ωB97M-V": 0.38, "PBE0-D3(BJ)": 0.58, "r²SCAN-D4": 0.68, "B2GP-PLYP-D3(BJ)": 0.52}, "agreement": "They agree on its sign, and span 0.30 eV (79% of ωB97M-V's).", "of_which_eV": {"zero-point": -0.1, "spin–orbit": 0.0}, "dissociation_energy_of_Nb(SiMe3)F4⁻_into_these_in_ωB97M-V_eV": 2.2}, {"dissociative attachment": "e⁻ + Nb(SiMe3)F4 → NbF4 + SiMe3⁻", "eV": {"ωB97M-V": 1.12, "PBE0-D3(BJ)": 1.23, "r²SCAN-D4": 1.32, "B2GP-PLYP-D3(BJ)": 1.34}, "agreement": "They agree on its sign, and span 0.22 eV (20% of ωB97M-V's).", "of_which_eV": {"zero-point": -0.13, "spin–orbit": 0.0}, "dissociation_energy_of_Nb(SiMe3)F4⁻_into_these_in_ωB97M-V_eV": 2.94}, {"ion pair": "e⁻ + Nb(SiMe3)F4 → NbF4⁻ + SiMe3⁺ + e⁻", "eV": {"ωB97M-V": 6.43, "PBE0-D3(BJ)": 6.82, "r²SCAN-D4": 6.97, "B2GP-PLYP-D3(BJ)": 6.69}, "agreement": "They agree on its sign, and span 0.54 eV (8% of ωB97M-V's).", "of_which_eV": {"zero-point": -0.12, "spin–orbit": 0.0}}]}, {"parts": [{"species": "Nb(SiMe3)F3", "name": "trifluoro(trimethylsilyl)niobium", "spins": {"Nb(SiMe3)F3": "doublet", "Nb(SiMe3)F3⁺": "triplet", "Nb(SiMe3)F3⁻": "triplet"}, "in_ωB97M-V_eV": {"adiabatic ionisation energy, to Nb(SiMe3)F3⁺ (rearranged)": 6.9, "adiabatic electron affinity": 1.48}, "notes": ["Nb(SiMe3)F3⁺ has 1 new Si–F contact at a bonding distance (1.79 Å).", "In the search's def2-SVP, the lowest form with the neutral's bonds is a singlet 0.1 eV higher, which may not be a minimum."]}, {"species": "F", "name": "fluorine atom", "spins": {"F": "doublet", "F⁺": "triplet", "F⁻": "singlet"}, "in_ωB97M-V_eV": {"adiabatic ionisation energy": 17.43, "adiabatic electron affinity": 3.34}}], "thresholds": [{"bond dissociation energy at 0 K": "Nb(SiMe3)F4 → Nb(SiMe3)F3 + F", "eV": {"ωB97M-V": 5.34, "PBE0-D3(BJ)": 5.24, "r²SCAN-D4": 5.55, "B2GP-PLYP-D3(BJ)": 5.39}, "agreement": "They agree on its sign, and span 0.31 eV (6% of ωB97M-V's).", "of_which_eV": {"zero-point": -0.1, "spin–orbit": 0.0}}, {"dissociative ionisation": "e⁻ + Nb(SiMe3)F4 → Nb(SiMe3)F3⁺ (rearranged) + F + 2 e⁻", "eV": {"ωB97M-V": 12.25, "PBE0-D3(BJ)": 12.33, "r²SCAN-D4": 12.68, "B2GP-PLYP-D3(BJ)": 12.44}, "agreement": "They agree on its sign, and span 0.43 eV (4% of ωB97M-V's).", "of_which_eV": {"zero-point": -0.08, "spin–orbit": 0.0}, "dissociation_energy_of_Nb(SiMe3)F4⁺_into_these_in_ωB97M-V_eV": 5.29}, {"dissociative ionisation": "e⁻ + Nb(SiMe3)F4 → Nb(SiMe3)F3 + F⁺ + 2 e⁻", "eV": {"ωB97M-V": 22.77, "PBE0-D3(BJ)": 22.67, "r²SCAN-D4": 23.07, "B2GP-PLYP-D3(BJ)": 22.76}, "agreement": "They agree on its sign, and span 0.40 eV (2% of ωB97M-V's).", "of_which_eV": {"zero-point": -0.1, "spin–orbit": 0.0}, "dissociation_energy_of_Nb(SiMe3)F4⁺_into_these_in_ωB97M-V_eV": 15.82}, {"dissociative attachment": "e⁻ + Nb(SiMe3)F4 → Nb(SiMe3)F3⁻ + F", "eV": {"ωB97M-V": 3.86, "PBE0-D3(BJ)": 3.82, "r²SCAN-D4": 4.19, "B2GP-PLYP-D3(BJ)": 4.01}, "agreement": "They agree on its sign, and span 0.37 eV (10% of ωB97M-V's).", "of_which_eV": {"zero-point": -0.15, "spin–orbit": 0.0}, "dissociation_energy_of_Nb(SiMe3)F4⁻_into_these_in_ωB97M-V_eV": 5.69}, {"dissociative attachment": "e⁻ + Nb(SiMe3)F4 → Nb(SiMe3)F3 + F⁻", "eV": {"ωB97M-V": 2.01, "PBE0-D3(BJ)": 2.02, "r²SCAN-D4": 2.26, "B2GP-PLYP-D3(BJ)": 2.03}, "agreement": "They agree on its sign, and span 0.25 eV (12% of ωB97M-V's).", "of_which_eV": {"zero-point": -0.1, "spin–orbit": 0.0}, "dissociation_energy_of_Nb(SiMe3)F4⁻_into_these_in_ωB97M-V_eV": 3.83}, {"ion pair": "e⁻ + Nb(SiMe3)F4 → Nb(SiMe3)F3⁺ (rearranged) + F⁻ + e⁻", "eV": {"ωB97M-V": 8.91, "PBE0-D3(BJ)": 9.11, "r²SCAN-D4": 9.39, "B2GP-PLYP-D3(BJ)": 9.08}, "agreement": "They agree on its sign, and span 0.48 eV (5% of ωB97M-V's).", "of_which_eV": {"zero-point": -0.08, "spin–orbit": 0.0}}]}], "notes": ["In ωB97M-V the lowest dissociative ionisation here is e⁻ + Nb(SiMe3)F4 → NbF4 + SiMe3⁺ + 2 e⁻, at 8.09 eV. It's the lowest in the other methods too.", "In ωB97M-V the lowest dissociative attachment here is e⁻ + Nb(SiMe3)F4 → NbF4⁻ + SiMe3, at 0.38 eV. It's the lowest in the other methods too."]}, "structures": [{"species": "Nb(SiMe3)F4", "spin": "singlet", "in_ωB97X-D3(BJ)": {"parts": [{"part": "Nb", "count": 1, "Hirshfeld_charge_e": 0.91}, {"part": "SiMe3", "count": 1, "distances_Å": {"Nb–Si": 2.608}, "Hirshfeld_charge_e": 0.08}, {"part": "F", "count": 2, "distances_Å": {"Nb–F": 1.877}, "Hirshfeld_charge_e": -0.25}, {"part": "F", "count": 2, "distances_Å": {"Nb–F": 1.854}, "Hirshfeld_charge_e": -0.24}], "angles_degrees": {"F–Nb–F": [93, 134, 163], "F–Nb–Si": [79, 84, 113]}, "zero_point_energy_eV": 3.303, "atoms_Å": "Nb 0.000 0.000 0.000; C -1.181 -3.281 0.850; Si -1.899 -1.787 -0.017; C -3.425 -1.157 0.854; C -2.229 -2.125 -1.828; H -0.932 -3.059 1.899; H -0.269 -3.631 0.343; H -1.916 -4.104 0.846; H -3.207 -0.913 1.905; H -3.808 -0.246 0.371; H -4.219 -1.922 0.833; H -2.592 -1.224 -2.348; H -1.318 -2.475 -2.336; H -3.003 -2.905 -1.928; F -1.261 1.037 0.927; F 0.853 -1.400 -0.925; F -0.029 1.101 -1.491; F 1.115 -0.156 1.471"}}, {"species": "Nb(SiMe3)F4⁺", "spin": "doublet", "⟨S²⟩_in_ωB97M-V": 0.75, "starts_relaxed": {"by the learned potential": 20, "by DFT": 2}, "in_ωB97X-D3(BJ)": {"parts": [{"part": "Nb", "count": 1, "Hirshfeld_charge_e": 1.18, "Hirshfeld_spin": 0.85}, {"part": "SiMe3", "count": 1, "distances_Å": {"Nb–Si": 3.614}, "Hirshfeld_charge_e": 0.54, "Hirshfeld_spin": 0.01}, {"part": "F", "count": 1, "distances_Å": {"Nb–F": 2.028}, "Hirshfeld_charge_e": -0.12, "Hirshfeld_spin": 0.04}, {"part": "F", "count": 1, "distances_Å": {"Nb–F": 1.86}, "Hirshfeld_charge_e": -0.22, "Hirshfeld_spin": 0.08}, {"part": "F", "count": 2, "distances_Å": {"Nb–F": 1.821}, "Hirshfeld_charge_e": -0.19, "Hirshfeld_spin": 0.01}], "angles_degrees": {"F–Nb–F": [88, 108, 109, 110, 128], "F–Nb–Si": [19, 69, 110, 117]}, "zero_point_energy_eV": 3.301, "atoms_Å": "Nb 0.000 0.000 0.000; C -1.994 -3.340 1.311; Si -2.956 -2.029 0.456; C -4.437 -1.393 1.335; C -3.078 -2.159 -1.374; H -1.784 -3.079 2.360; H -1.050 -3.567 0.793; H -2.596 -4.265 1.321; H -4.219 -1.168 2.391; H -4.846 -0.493 0.852; H -5.221 -2.169 1.315; H -3.466 -1.233 -1.827; H -2.113 -2.419 -1.837; H -3.788 -2.965 -1.624; F -1.839 -0.593 0.617; F 0.254 -1.723 -0.653; F -0.230 1.134 -1.406; F 1.091 0.207 1.443"}}, {"species": "Nb(SiMe3)F4⁻", "spin": "doublet", "⟨S²⟩_in_ωB97M-V": 0.75, "starts_relaxed": {"by the learned potential": 24, "by DFT": 2}, "in_ωB97X-D3(BJ)": {"parts": [{"part": "Nb", "count": 1, "Hirshfeld_charge_e": 0.65, "Hirshfeld_spin": 0.81}, {"part": "SiMe3", "count": 1, "distances_Å": {"Nb–Si": 2.588}, "Hirshfeld_charge_e": -0.26, "Hirshfeld_spin": 0.05}, {"part": "F", "count": 2, "distances_Å": {"Nb–F": 1.989}, "Hirshfeld_charge_e": -0.39, "Hirshfeld_spin": 0.07}, {"part": "F", "count": 2, "distances_Å": {"Nb–F": 1.898}, "Hirshfeld_charge_e": -0.31, "Hirshfeld_spin": 0.0}], "angles_degrees": {"F–Nb–F": [89, 145, 176], "F–Nb–Si": [89, 96, 107, 108]}, "zero_point_energy_eV": 3.234, "atoms_Å": "Nb 0.000 0.000 0.000; C -1.295 -3.349 0.844; Si -1.889 -1.769 -0.019; C -3.517 -1.276 0.817; C -2.324 -2.263 -1.797; H -1.070 -3.158 1.906; H -0.371 -3.714 0.367; H -2.058 -4.147 0.791; H -3.344 -1.014 1.873; H -3.948 -0.386 0.329; H -4.261 -2.092 0.775; H -2.734 -1.405 -2.357; H -1.417 -2.602 -2.324; H -3.070 -3.077 -1.818; F -1.011 1.350 1.054; F 1.133 -1.252 -1.061; F -0.213 1.085 -1.543; F 1.085 -0.343 1.520"}}], "notes_on_the_results": {"doubts": ["The methods disagree on the spin of Nb(SiMe3)F3⁺: the singlet is lower in r²SCAN-D4, by up to 0.11 eV. The relaxed Nb(SiMe3)F3⁺ is taken as the triplet in every method."]}, "run_times": ["ωB97X-D3(BJ) relaxations of a neutral species, with its vibrations, and its single points in four functionals and with spin–orbit coupling, and its ions at that structure, its Hartree–Fock orbitals and its dipole in small fields, in PySCF, 2 runs (17 to 18 atoms): 1,253 to 2,046 s each on 8 vCPUs (AMD EPYC, Intel Xeon).", "search over the ions' shapes, conformers and spins, with the learned potential OrbMol-v2, 4 runs (5 to 18 atoms): 22 to 104 s each on 4 vCPUs (AMD EPYC, Intel Xeon).", "ωB97X-D3(BJ) relaxations of a cation, with its vibrations, and its single points in four functionals and with spin–orbit coupling, in PySCF, 2 runs (17 to 18 atoms): 1,978 to 2,279 s each on 8 vCPUs (AMD EPYC).", "ωB97X-D3(BJ) relaxations of an anion, with its vibrations, and its single points in four functionals and with spin–orbit coupling, in PySCF, 2 runs (17 to 18 atoms): 1,533 to 2,240 s each on 8 vCPUs (AMD EPYC).", "ωB97X-D3(BJ) relaxations of a neutral species, with its vibrations, and its single points in four functionals and with spin–orbit coupling, and its ions at that structure, its Hartree–Fock orbitals and its dipole in small fields, in PySCF, 3 runs (1 to 13 atoms): 14 to 606 s each on 4 vCPUs (AMD EPYC).", "ωB97X-D3(BJ) relaxations of a cation, with its vibrations, and its single points in four functionals and with spin–orbit coupling, in PySCF, 3 runs (1 to 13 atoms): 10 to 274 s each on 4 vCPUs (AMD EPYC).", "ωB97X-D3(BJ) relaxations of an anion, with its vibrations, and its single points in four functionals and with spin–orbit coupling, in PySCF, 3 runs (1 to 13 atoms): 13 to 918 s each on 4 vCPUs (AMD EPYC).", "search over shapes, conformers and spins, with the learned potential OrbMol-v2 (17 atoms): 31 s on 4 vCPUs (AMD EPYC)."]}